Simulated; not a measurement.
{"property": "capture of carriers at a defect's level", "host": "4H-SiC", "formula": "SiC", "space_group": "P6_3mc", "defect": "Ru on a site of Si", "symbol": "Ru_Si", "level": "(0/-1)", "lies_on": "the hexagonal site of Si", "series": ["Capture at the levels of Ru_Si in 4H-SiC", "Capture at the (0/-1) level of Ru_Si in 4H-SiC, alone and with a neighbouring defect", "Capture at the (0/-1) level of defects on a site of Si in 4H-SiC", "Capture at the (0/-1) level of Ru on a group-IV site, in several hosts"], "method": "Every value is calculated by DFT, and not measured, in our plane-wave PAW DFT code. Each is under its method's name: the screened hybrid HSE06; DD-r²SCAN, which is r²SCAN with a share of 1/ε∞ = 0.151 of unscreened exact exchange; the middle-range hybrid HISS; or plain r²SCAN, whose gap is too narrow. The cell has 160 sites, on r²SCAN's lattice, with a shifted 2×2×2 k-mesh and smooth cutoffs centred on 390 eV (HSE06 and HISS) and 450 eV (DD-r²SCAN and r²SCAN). Each charge's start came from a search of many sites, shapes and spins in r²SCAN and HSE06. HSE06 relaxed those starts. To find two states that a downhill path joins, one charge's structure is then given the other charge and relaxed. Each method relaxed both states at those spins, and followed each along the line through the minima, with closed shells kept unpolarised. Lower electronic states were searched for at both minima's structures, and not at the other points. The points take a looser SCF tolerance than the default, which moved a test's energy by under 0.2 meV. Where the carrier leaves its orbital on the defect, the difference of the two curves is extended as a straight line. Levels have Kumagai and Oba's correction (Phys. Rev. B 89, 195205), and count from that method's own band edges. The ions beyond the cell are added, as a second vibration that a point charge displaces, to the relaxation energies, Huang–Rhys factors, light, barriers and cross-sections. Cross-sections follow Alkauskas, Yan and Van de Walle (Phys. Rev. B 90, 075202), on each method's anharmonic curves. All take HSE06's electron–phonon coupling with the bands within 26 meV of the edge, uncorrected for the cell's charge, and a point charge's Sommerfeld factor at HSE06's harmonic mean mass. That analysis is by our own code. There is no spin–orbit coupling, dispersion term, vibrational entropy or narrowing of the gap by vibrations.", "lab_check": {"result": "This kind missed most of the marks that were set before it was compared with measurements. Only its levels passed. The figures are HSE06's, mostly for Si, Ge and GaN, and no gate oxide or silicon nitride was checked.", "levels": "Passed in HSE06 and DD-r²SCAN, and missed in the other two. 55 of 57 were found, and missed by 0.13 eV on average (10% of the gap), and by up to 0.67. DD-r²SCAN's missed by 0.13, HISS's by 0.18 and r²SCAN's by 0.28. Differences within a host missed by 0.14 eV, which is 90% of their mean size, though those over 0.2 eV had the right sign in 93% of pairs. The only three in oxides (Ga₂O₃ and ZnO) were all about 0.4 eV too shallow (34 to 71% of their depth). HSE06's gaps of GaN and AlN are 8% too narrow, and the other hybrids' 5 to 16% too wide. Oxides' gaps may be further off.", "relaxation_energies": "Missed. 20 were too large by 0.17 eV on average (53% of the measured mean), as an offset and not a factor, and the other hybrids' were larger still. In GaN about 0.07 eV of that comes from how the measured ones are defined. Changes within a host were good to 28%, and those over 0.1 eV had the right sign in 96% of pairs. Ten phonon energies were 37% too low, largely as they leave out the ions beyond the cell.", "light": "Missed. All 16 energies were too low, by 0.45 eV on average (17%; DD-r²SCAN's missed by 12% and HISS's by 11%) and by up to 1.3 in ZnO, though changes over 0.2 eV within a host all had the right sign. Ten widths in GaN were within 11% on average, but their order was unreliable.", "cross_sections": "Missed badly. 30 of 44 got a value. The 16 that release under three times their relaxation energy were off by a median factor of 10, and by up to 10⁵. The other 14 were off by a median factor of about 6,000, and by up to 10¹⁰ or more, nearly all too low, as were all 7 at attractive centres.", "barriers": "Missed. The cross-sections' own had a value for only 11, which missed by 0.02 eV on average, or as much as their size. Of the 16 classical barriers on the curves, 8 were under 0.1 eV, and the rest were 0.12 to 2.3 eV. So a high barrier or a small cross-section here doesn't show that the real capture is slow."}, "known_error": "A random sample, of 69 levels of 25 defects, was repeated in HSE06 in a cell about twice as large, at one k-point. In gaps over 2 eV the levels moved by 0.3% of the gap on average, the relaxation energies by 1.5% of their mean and the barriers by 5% of theirs. In narrower gaps those were 1.3%, 7% and 27%, the last mostly in a few cases. Cross-sections typically moved under twofold, but at worst by over 10⁵ (in Ge). By the later, fuller set of those repeats, about one in nine distances between the minima, and one in seven Huang–Rhys factors, moved by 10% or more. Searching 26 crossings in all coordinates changed their barriers by about 20% of their mean, and lowered 5 by over 0.1 eV. In a small cell, VASP's HSE06 repeated 172 sums of the two relaxation energies to 0.3% of their mean in the wider gaps, and to 0.5% in the narrower. In one more it ended in another electronic state, and was 55% higher. A barrier that rests on an extended curve is rough. Searching 47 defects again, with three times the random moves, found a state that was over 0.1 eV lower at 5 of their 154 stable charges (3%), all in oxides.", "definitions": "Q is the mass-weighted distance along the straight line from the higher charge's minimum (x = 0) to the lower's (x = 1). A charge's relaxation energy is its energy at the other's structure above its own minimum. Its phonon energy is from the cell's curvature along Q about that minimum, and its Huang–Rhys factor counts the phonons in its relaxation. A barrier on the curves is the least classical energy at which the two states meet, with the carrier at its band's edge. Tunnelling or a crossing off the line can make a real activation energy far lower, and a repulsive centre's field adds to it. Marcus's is (released − λ)²/4λ, for the mean relaxation energy λ, where the two are within twofold. A capture is inverted if it releases more than the final charge's relaxation energy. Light's energies are vertical ones, between the level and that band's edge. They're given where they lie in the gap and both charges keep the carrier on the defect, and don't show that it glows. A width is at half height, for a Gaussian. It takes one vibration along the line for all those in the cell, and so is narrower than they would give wherever soft and stiff ones both take part. A cross-section is for direct capture by many phonons alone, into one final structure, and is the coefficient over √(3kT/m), with the density-of-states mass. It leaves out capture through excited or hydrogen-like states, other vibrations, Auger capture and light, so a real one can be far larger. The carrier is taken to be in its band, though many oxides trap holes by themselves. A host's atom between the sites, with an empty site beside it, has sometimes just swung aside by about 1 Å, with its bonds whole. A small v is a vacancy.", "band_gap_eV": {"HSE06": 3.14, "DD-r²SCAN": 3.5, "HISS": 3.68, "r²SCAN": 2.61}, "level_above_valence_band_eV": {"HSE06": 2.71, "DD-r²SCAN": 2.85, "HISS": 2.99, "r²SCAN": 2.35}, "distance_between_the_minima_u½Å": {"HSE06": 0.57, "DD-r²SCAN": 0.58, "HISS": 0.61, "r²SCAN": 0.54}, "longest_move_of_an_atom_Å": {"HSE06": 0.08, "DD-r²SCAN": 0.08, "HISS": 0.09, "r²SCAN": 0.07}, "part_of_each_relaxation_energy_from_ions_beyond_the_cell_eV": 0.09, "states": [{"charge": 0, "net_spin_μB": 0, "structure_in_HSE06": "One Ru lies on a 4-fold site of Si, with 4 C at 1.97 to 2.00 Å.", "relaxation_energy_eV": {"HSE06": 0.29, "DD-r²SCAN": 0.3, "HISS": 0.34, "r²SCAN": 0.26}, "phonon_energy_meV": {"HSE06": 72, "DD-r²SCAN": 74, "HISS": 75, "r²SCAN": 71}, "Huang_Rhys_factor": {"HSE06": 3.5, "DD-r²SCAN": 3.6, "HISS": 4.1, "r²SCAN": 3.2}}, {"charge": -1, "net_spin_μB": 1, "structure_in_HSE06": "One Ru lies on a 4-fold site of Si, with 4 C at 2.00 to 2.07 Å.", "relaxation_energy_eV": {"HSE06": 0.28, "DD-r²SCAN": 0.29, "HISS": 0.33, "r²SCAN": 0.25}, "phonon_energy_meV": {"HSE06": 71, "DD-r²SCAN": 73, "HISS": 74, "r²SCAN": 69}, "Huang_Rhys_factor": {"HSE06": 3.5, "DD-r²SCAN": 3.6, "HISS": 4.0, "r²SCAN": 3.1}}], "electron_capture": {"reaction": "Ru_Si(0) + e⁻ → Ru_Si(-1)", "centre": "neutral", "energy_released_eV": {"HSE06": 0.43, "DD-r²SCAN": 0.65, "HISS": 0.69, "r²SCAN": 0.26}, "barrier_rests_on_an_extended_curve_in": "r²SCAN", "barrier_on_the_curves_eV": {"HSE06": 0.02, "r²SCAN": 0.0}, "Marcus's_barrier_eV": {"HSE06": 0.02, "DD-r²SCAN": 0.1, "HISS": 0.09, "r²SCAN": 0.0}, "emitted_light_eV": {"HSE06": 0.15, "DD-r²SCAN": 0.35, "HISS": 0.36}, "absorbed_light_that_frees_the_carrier_eV": {"HSE06": 0.72, "DD-r²SCAN": 0.95, "HISS": 1.03, "r²SCAN": 0.52}, "direct_multiphonon_cross_section_at_300_K_cm²": {"HSE06": 5.8e-15, "DD-r²SCAN": 1.8e-15, "HISS": 2.2e-15, "r²SCAN": 6.8e-15}, "its_range_among_the_hybrids_in_decades": 0.5, "in_HSE06": {"coupling_eV_per_u½Å": 0.1, "coupling_taken_at": "Ru_Si(-1)", "Sommerfeld_factor_at_300_K": 1.0, "coefficient_at_300_K_cm³_per_s": 1.1e-07, "cross_section_cm²": {"150 K": 8e-15, "450 K": 4.9e-15}, "its_activation_energy_near_300_K_eV": -0.01}}, "hole_capture": {"reaction": "Ru_Si(-1) + h⁺ → Ru_Si(0)", "centre": "attractive", "energy_released_eV": {"HSE06": 2.71, "DD-r²SCAN": 2.85, "HISS": 2.99, "r²SCAN": 2.35}, "barrier_on_the_curves_eV": {"HSE06": "over 2.5", "DD-r²SCAN": "over 2.5", "HISS": "over 2.5", "r²SCAN": "over 2.5"}, "Marcus's_barrier_eV": {"HSE06": "over 2.5", "DD-r²SCAN": "over 2.5", "HISS": "over 2.5", "r²SCAN": "over 2.5"}, "emitted_light_eV": {"HSE06": 2.42, "DD-r²SCAN": 2.55, "HISS": 2.65, "r²SCAN": 2.09}, "its_width_at_0_K_eV": {"HSE06": 0.37, "DD-r²SCAN": 0.38, "HISS": 0.41, "r²SCAN": 0.36}, "absorbed_light_that_frees_the_carrier_eV": {"HSE06": 2.99, "DD-r²SCAN": 3.15, "HISS": 3.33, "r²SCAN": 2.6}, "doubts_on_the_cross_section": "In HSE06 the capture releases over three times its relaxation energy, where one vibration gives far too little, and other routes usually take over. An attractive centre often captures much faster through its hydrogen-like states.", "direct_multiphonon_cross_section_at_300_K_cm²": {"HSE06": "under 1e-24", "DD-r²SCAN": "under 1e-24", "HISS": "under 1e-24", "r²SCAN": "under 1e-24"}, "in_HSE06": {"coupling_eV_per_u½Å": 0.0041, "coupling_taken_at": "Ru_Si(0)", "Sommerfeld_factor_at_300_K": 13.0}}, "agreement_between_methods": {"the_level_lies": {"in the gap's upper half": "HSE06, DD-r²SCAN, HISS and r²SCAN"}, "the_lower_barrier_on_the_curves_is": {"the electron's": "HSE06, DD-r²SCAN, HISS and r²SCAN"}, "the_electron's_capture_is": {"inverted": "HSE06, DD-r²SCAN, HISS and r²SCAN"}, "the_hole's_capture_is": {"inverted": "HSE06, DD-r²SCAN, HISS and r²SCAN"}, "range_of_λ_among_the_hybrids_as_percent_of_its_mean": 17}, "atoms_in_HSE06": {"orbital_that_takes_the_carrier": "By Löwdin's projections at x = 0.5 and one k-point, which can make like atoms differ, it has 37% on Ru1 (mostly d) and 17% on C4 (mostly p), and 5% on the half of the atoms that is furthest from the defect.", "bonds_and_near_distances_that_change_most_Å_from_0_to_-1": ["C4–Ru1 2.002 → 2.069", "C4–Si5 1.867 → 1.829", "C4–Si4 1.867 → 1.829", "Si3–C4 1.867 → 1.830", "Si1–C3 1.884 → 1.846", "Si2–C1 1.884 → 1.847"], "columns": "atom | place at x = 0, in Å from the defect's middle | move to x = 1, in Å | moments at x = 0 and 1, in μB | Bader charges likewise", "nearest_atoms": ["Ru1 | 0.00 0.00 0.00 | 0.00 0.00 0.01 | 0.00 0.45 | 0.76 0.65", "C1 | 0.00 1.86 -0.66 | 0.00 0.01 -0.02 | 0.00 0.03 | -2.32 -2.41", "C2 | 1.61 -0.93 -0.66 | 0.01 -0.01 -0.02 | 0.00 0.03 | -2.32 -2.41", "C3 | -1.61 -0.93 -0.65 | -0.01 -0.01 -0.02 | 0.00 0.03 | -2.32 -2.41", "C4 | 0.00 0.00 2.00 | 0.00 0.00 0.08 | 0.00 0.06 | -2.37 -2.58", "Si1 | -1.55 -0.89 -2.54 | 0.01 0.01 0.01 | 0.00 0.04 | 2.85 2.86", "Si2 | 0.00 1.79 -2.54 | 0.00 -0.01 0.01 | 0.00 0.04 | 2.85 2.86", "Si3 | -1.55 -0.89 2.54 | 0.02 0.01 0.01 | 0.00 0.01 | 2.86 2.87", "Si4 | 0.00 1.79 2.54 | 0.00 -0.02 0.01 | 0.00 0.01 | 2.86 2.87", "Si5 | 1.55 -0.89 2.54 | -0.02 0.01 0.01 | 0.00 0.01 | 2.86 2.87"]}, "curves_in_HSE06": {"columns": "x | Q in u½Å | the cell's energy in eV above its own minimum, of Ru_Si(0) | of Ru_Si(-1). Brackets mark a point that the curve leaves out, as one charge's electrons are changing their state there or before it, and a dash one that wasn't obtained.", "points": ["-3.55 | -2.03 | 2.604 | –", "-2.62 | -1.49 | 1.403 | –", "-1.72 | -0.98 | 0.602 | (1.286)", "-0.83 | -0.48 | 0.141 | 0.635", "0.00 | 0.00 | 0.000 | 0.192", "0.25 | 0.14 | 0.013 | 0.109", "0.50 | 0.29 | 0.050 | 0.048", "0.75 | 0.43 | 0.113 | 0.012", "1.00 | 0.57 | 0.201 | 0.000", "1.85 | 1.06 | 0.683 | 0.142", "2.75 | 1.57 | 1.497 | 0.602", "3.66 | 2.09 | 2.641 | 1.401", "4.62 | 2.64 | 4.178 | 2.600"]}, "host_crystal": {"primitive_cell_Å": ["3.0779 0.0000 0.0000", "-1.5390 2.6655 0.0000", "0.0000 0.0000 10.0772"], "supercell_matrix": [[0, 4, 0], [2, -1, -1], [-5, -2, 0]], "nearest_image_Å": 12.3, "means_over_directions_in_r²SCAN": {"optical_permittivity": 6.64, "static_permittivity": 10.0, "mean_longitudinal_optical_phonon_meV": 121}, "masses_of_one_band_and_valley_in_HSE06": {"electron": {"density_of_states": 0.35, "harmonic_mean": 0.34}, "hole": {"density_of_states": 1.6, "harmonic_mean": 0.68}}}, "run_times": ["HSE06 relaxation and search for lower electronic states in our DFT code, 3 runs (160 atoms): 27 to 33 s each on one H100.", "HSE06 in our DFT code: both charges' relaxations, the points of both curves, and the searches for lower electronic states (160 atoms): 197 s on one H100.", "HSE06 relaxation of the perfect supercell, and band edges in the primitive cell, in our DFT code (160 atoms): 12 s on one H200.", "HSE06 electron–phonon couplings with the band edges in our DFT code (160 atoms): 118 s on one H100.", "DD-r²SCAN in our DFT code: both charges' relaxations, the points of both curves, and the searches for lower electronic states (160 atoms): 286 s on one H100.", "DD-r²SCAN relaxation of the perfect supercell, and band edges in the primitive cell, in our DFT code (160 atoms): 13 s on one H200.", "HISS in our DFT code: both charges' relaxations, the points of both curves, and the searches for lower electronic states (160 atoms): 278 s on one H100.", "HISS relaxation of the perfect supercell, and band edges in the primitive cell, in our DFT code (160 atoms): 33 s on one H200.", "r²SCAN in our DFT code: both charges' relaxations, the points of both curves, and the searches for lower electronic states (160 atoms): 1,124 s on 32 vCPUs (AMD EPYC 9755).", "r²SCAN relaxation of the perfect supercell, and band edges in the primitive cell, in our DFT code (160 atoms): 23 s on 32 vCPUs (AMD EPYC)."]}